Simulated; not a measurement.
{"formula": "Ta2WRu", "space_group": "Fm-3m", "property": "Bader charges", "method": {"name": "r²SCAN, with Bader's analysis of the density", "program": "our DFT code", "known_error": "In our tests on over 100 crystals, our DFT code's and VASP's mean charges of an element differed by 0.01 e in the median, and by about 0.3 e at most, in perchlorates, where our DFT code's match a calculation with all the electrons."}, "notes": ["A Bader charge is not an oxidation state: in a salt it's usually smaller, and in an alloy it also counts how the atoms share the space.", "Our own script averages the atoms' charges, and gives any maximum of the density on a bond between two like atoms of a non-metal or metalloid to those atoms.", "Electrons between the atoms, as in an electride, count as an atom's unless the density has a maximum there.", "The values leave out spin–orbit coupling."], "values": {"mean_charges_e": {"Ta": 1.03, "W": -0.83, "Ru": -1.23}, "mean_basin_volumes_Å3": {"Ta": 13.8, "W": 18.8, "Ru": 18.4}}, "structure": {"cell": {"a": 6.378}, "sites": [["Ta", "8c", 0.25, 0.25, 0.25], ["W", "4a", 0, 0, 0], ["Ru", "4b", 0.5, 0.5, 0.5]], "relaxed_in": "r²SCAN", "starting_structure": "a calculated one from the Materials Project"}, "ground_state": {"method": "r²SCAN", "program": "our DFT code", "energy_above_hull_meV_per_atom": 0, "magnetic_order": "none"}, "run_times": {"this_property": ["Our DFT code, r²SCAN single point with Bader charges (4 atoms, 15×15×15 k-mesh): 16 s on 4 vCPUs (AMD EPYC)."]}}